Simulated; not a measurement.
{"formula": "Fe2B2O5", "space_group": "P-1", "property": "magnetic ordering temperature, exchange couplings and magnons", "method": {"name": "r²SCAN+U (U = 2.5 eV on Fe) fit to collinear orders' energies, with a classical Monte Carlo", "program": "The DFT code and UppASD 6.0.2", "known_error": "On oxides and fluorides with a U it was mostly too low, and came within a quarter of the measured ordering temperature for 7 of 9 in our first test but only 1 of 11 in a second, where it gave 0.1 to 2 times the measured one, and it was far too high for a ferromagnetic iodide."}, "notes": ["The couplings are from the energies of collinear orders, with the relaxed crystal held. 65 runs were made, in cells of up to 54 atoms. The k-meshes have 60 to 180 points.", "The magnons are from linear spin-wave theory without anisotropy.", "The Curie–Weiss temperature is much rougher than an ordering temperature, and can have the wrong sign where couplings compete.", "A coupling's neighbours are the number of such pairs that an atom of its first site has, on average.", "With the same couplings, quantum spins S would have mean-field and Curie–Weiss temperatures (S + 1)/S times as large as these classical ones.", "With a U the couplings and magnons may still be too strong. Classical spins order too low, which can hide that in the temperature.", "An element's sites are numbered as they come in the structure.", "The remaining notes are on the crystal's structure and ground state.", "In our tests on oxides, the gap in r²SCAN with a U missed measured ones by 0.5 eV on average, and was about as often too wide as too narrow.", "r²SCAN+U can choose the wrong magnetic order, or give one to a crystal that really has none."], "caution": "The crystal's structure or ground state is in some doubt; see the notes after the results.", "structure": {"cell": {"a": 3.265, "b": 6.134, "c": 9.395, "alpha": 104.11, "beta": 90.67, "gamma": 91.83}, "sites": [["Fe", "2i", 0.2373, 0.3636, 0.101], ["Fe", "2i", 0.2652, 0.7908, 0.6373], ["B", "2i", 0.3038, 0.3204, 0.6454], ["B", "2i", 0.3349, 0.8748, 0.1692], ["O", "2i", 0.2139, 0.0866, 0.1792], ["O", "2i", 0.2355, 0.2728, 0.4994], ["O", "2i", 0.2556, 0.5255, 0.7387], ["O", "2i", 0.262, 0.6904, 0.0571], ["O", "2i", 0.4408, 0.1419, 0.7032]], "relaxed_in": "r²SCAN+U (U = 2.5 eV on Fe)", "starting_structure": "a calculated one from the Materials Project"}, "values": {"neel_temperature_K": 33, "mean_field_temperature_K": 45, "curie_weiss_temperature_K": 13, "model_keeps_the_order": true, "magnon_bandwidth_meV": 8.7, "fastest_magnon_speed_km_per_s": 1.4, "slowest_magnon_speed_km_per_s": 0.98, "mean_spins_with_what_they_induce_μB": {"Fe1": 4.0, "Fe2": 4.0}, "chief_couplings": [{"pair": "Fe1–Fe1", "distance_Å": 3.23, "neighbours": 1, "spins": "parallel", "J_meV": 0.83}, {"pair": "Fe1–Fe1", "distance_Å": 3.27, "neighbours": 2, "spins": "parallel", "J_meV": 1.8}, {"pair": "Fe1–Fe1", "distance_Å": 3.28, "neighbours": 1, "spins": "parallel", "J_meV": 1.51}, {"pair": "Fe1–Fe1", "distance_Å": 4.61, "neighbours": 1, "spins": "opposed", "J_meV": -0.16}, {"pair": "Fe1–Fe1", "distance_Å": 4.78, "neighbours": 1, "spins": "opposed", "J_meV": -0.91}, {"pair": "Fe1–Fe1", "distance_Å": 5.61, "neighbours": 1, "spins": "parallel", "J_meV": 0.03}, {"pair": "Fe1–Fe1", "distance_Å": 5.7, "neighbours": 1, "spins": "parallel", "J_meV": 0.03}, {"pair": "Fe1–Fe1", "distance_Å": 6.13, "neighbours": 2, "spins": "opposed", "J_meV": -0.22}, {"pair": "Fe1–Fe1", "distance_Å": 6.53, "neighbours": 2, "spins": "parallel", "J_meV": -0.05}, {"pair": "Fe1–Fe1", "distance_Å": 7.04, "neighbours": 2, "spins": "opposed", "J_meV": -0.01}, {"pair": "Fe1–Fe1", "distance_Å": 7.46, "neighbours": 1, "spins": "opposed", "J_meV": 0.02}, {"pair": "Fe2–Fe2", "distance_Å": 3.27, "neighbours": 2, "spins": "parallel", "J_meV": 1.73}, {"pair": "Fe2–Fe2", "distance_Å": 4.17, "neighbours": 1, "spins": "opposed", "J_meV": -0.4}, {"pair": "Fe2–Fe2", "distance_Å": 4.21, "neighbours": 1, "spins": "opposed", "J_meV": -0.16}, {"pair": "Fe2–Fe2", "distance_Å": 4.32, "neighbours": 1, "spins": "parallel", "J_meV": -0.07}, {"pair": "Fe2–Fe2", "distance_Å": 4.43, "neighbours": 1, "spins": "parallel", "J_meV": -0.14}, {"pair": "Fe2–Fe2", "distance_Å": 6.13, "neighbours": 2, "spins": "opposed", "J_meV": -0.28}, {"pair": "Fe2–Fe2", "distance_Å": 6.25, "neighbours": 1, "spins": "parallel", "J_meV": -0.04}, {"pair": "Fe2–Fe2", "distance_Å": 6.48, "neighbours": 1, "spins": "parallel", "J_meV": -0.02}, {"pair": "Fe2–Fe2", "distance_Å": 6.53, "neighbours": 2, "spins": "parallel", "J_meV": -0.06}, {"pair": "Fe2–Fe2", "distance_Å": 6.81, "neighbours": 1, "spins": "opposed", "J_meV": -0.01}, {"pair": "Fe1–Fe2", "distance_Å": 3.28, "neighbours": 1, "spins": "parallel", "J_meV": 1.59}, {"pair": "Fe1–Fe2", "distance_Å": 3.28, "neighbours": 1, "spins": "parallel", "J_meV": 1.53}, {"pair": "Fe1–Fe2", "distance_Å": 4.89, "neighbours": 1, "spins": "opposed", "J_meV": -0.13}, {"pair": "Fe1–Fe2", "distance_Å": 5.08, "neighbours": 1, "spins": "opposed", "J_meV": -1.33}, {"pair": "Fe1–Fe2", "distance_Å": 5.36, "neighbours": 1, "spins": "opposed", "J_meV": -0.11}, {"pair": "Fe1–Fe2", "distance_Å": 5.48, "neighbours": 1, "spins": "opposed", "J_meV": -0.87}, {"pair": "Fe1–Fe2", "distance_Å": 5.6, "neighbours": 1, "spins": "parallel", "J_meV": 0.01}, {"pair": "Fe1–Fe2", "distance_Å": 5.66, "neighbours": 1, "spins": "parallel", "J_meV": 0.03}, {"pair": "Fe1–Fe2", "distance_Å": 5.74, "neighbours": 1, "spins": "opposed", "J_meV": -0.08}, {"pair": "Fe1–Fe2", "distance_Å": 6.01, "neighbours": 1, "spins": "opposed", "J_meV": -0.06}, {"pair": "Fe1–Fe2", "distance_Å": 6.01, "neighbours": 1, "spins": "opposed", "J_meV": 0.01}, {"pair": "Fe1–Fe2", "distance_Å": 6.07, "neighbours": 1, "spins": "opposed", "J_meV": -0.07}, {"pair": "Fe1–Fe2", "distance_Å": 6.46, "neighbours": 1, "spins": "parallel", "J_meV": -0.08}, {"pair": "Fe1–Fe2", "distance_Å": 6.52, "neighbours": 1, "spins": "parallel", "J_meV": -0.09}, {"pair": "Fe1–Fe2", "distance_Å": 6.81, "neighbours": 1, "spins": "parallel", "J_meV": -0.01}, {"pair": "Fe1–Fe2", "distance_Å": 6.98, "neighbours": 1, "spins": "opposed", "J_meV": -0.02}, {"pair": "Fe1–Fe2", "distance_Å": 7.26, "neighbours": 1, "spins": "opposed", "J_meV": -0.03}, {"pair": "Fe1–Fe2", "distance_Å": 7.49, "neighbours": 1, "spins": "parallel", "J_meV": -0.02}]}, "ground_state": {"method": "r²SCAN+U", "program": "dft", "energy_above_hull_meV_per_atom": 8, "magnetic_order": "antiferromagnetic"}, "notes_on_the_results": {"notes": ["They are fitted to E = −Σ J e·e over pairs of unit vectors, so a positive J favours parallel spins. There are 51 couplings, out to 7.5 Å, which take in those of longer bonds. Of the couplings, 12 are too small to tell from none, and taken as none. The fit misses the energies by 0.00 meV per spin, where those energies span 8.8 meV per spin.", "All of one atom's couplings add up to: Fe1 +13.0, Fe2 +9.82 meV. In such a sum each counts as positive where it favours this order. In the model, parallel spins lie 4.0 meV per spin above this order, with the structure held.", "In the model this order is stable against every small turn, so no spiral, canting or other order lies lower.", "The remaining notes are on the crystal's structure and ground state.", "The lowest calculated mixture of competing phases rests on the fitted energy of Fe, with which that metal's compounds are usually off by 0.1 eV for each of its atoms, and seldom by over 0.3. Alloys and other metal-rich compounds of Fe are left out in r²SCAN+U, and one of them might lower the mixture."]}, "run_times": {"this_property": ["r²SCAN+U single point, 65 runs (spin-polarised): from 34 s (18 atoms, 180 k-points) to 10 min (54 atoms, 60 k-points) on 16 vCPUs (Intel Xeon), summing to 3.1 h.", "UppASD, classical Heisenberg Monte Carlo temperature scan with the model's ground state and spin waves (8 spins and 128 couplings per cell, supercells of some thousands of spins): 24 s on 16 vCPUs (AMD EPYC).", "Together these used 49 vCPU-hours."]}}